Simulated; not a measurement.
{"formula": "NaOCN", "space_group": "R3m", "property": "orbital make-up of the electronic states", "method": {"name": "r²SCAN, with Löwdin's projections of the states", "program": "our DFT code", "known_error": "In our tests on 61 crystals, our DFT code and VASP agreed within 0.05 eV on a centre and 1 point on a share nine times in ten, but another choice of orbitals often changes a share by 10 to 60% of itself, and typically moves a centre by 0.1 eV, or by 0.3 for an early metal's d and 0.7 for a metal's p."}, "notes": ["Our DFT code projects the states on free atoms' orbitals, made orthogonal by Löwdin's method, and our own script averages over energy, so counts and shares are approximate.", "A shell's centre is the mean energy of the middle 80% of its filled states, over all its element's atoms, and its marks are the means around their 10% and 90% points. Its count includes its share of the bonds, so a formally empty shell has one too.", "What a shell has below the lowest energy that is counted, as in the 2s bands of N, O and F, is left out, so its count can be short.", "Energies are from the valence-band top, and states are counted down to −12 eV. A shell may have gaps between its marks, so its centre is a mean and needn't be a level. Weight in a distant band can pull a mark far out, and the centre too.", "The shares of the highest filled and the lowest empty state are means over any states that are degenerate with them. Those within 0.3 eV can differ, since a flatter band nearby can outweigh that state.", "The remaining notes are on the crystal's structure and ground state.", "A real form can lie above another if it is made at high pressure or temperature. DFT can also misrank two forms, as r²SCAN puts rutile above anatase, and hcp Co above bcc.", "The gap in r²SCAN is typically 20 to 30% too narrow, by our tests."], "caution": "Some of these results are doubtful; see the notes after them.", "structure": {"cell": {"a": 3.581, "c": 15.058}, "sites": [["Na", "3a", 0, 0, 0], ["C", "3a", 0, 0, 0.4961], ["O", "3a", 0, 0, 0.577], ["N", "3a", 0, 0, 0.4176]], "relaxed_in": "r²SCAN", "starting_structure": "a calculated one from the Materials Project"}, "values": {"filled_shells": {"C 2p": {"electrons_per_atom": 1.9, "centre_eV": -4.38, "lower_mark_eV": -5.3, "upper_mark_eV": -1.1}, "O 2p": {"electrons_per_atom": 4.7, "centre_eV": -4.05, "lower_mark_eV": -6.9, "upper_mark_eV": -0.4}, "N 2p": {"electrons_per_atom": 3.9, "centre_eV": -1.86, "lower_mark_eV": -4.4, "upper_mark_eV": -0.2}}, "shares_within_0.3_eV_of_the_valence_band_top_percent": {"N 2p": 56, "O 2p": 35, "C 2p": 8, "the rest": 1}, "shares_within_0.3_eV_of_the_conduction_band_bottom_percent": {"C 2p": 2, "O 2p": 1, "N 2p": 1, "the rest": 97}, "shares_of_the_highest_filled_state_percent": {"N 2p": 56, "O 2p": 35, "C 2p": 8, "the rest": 1}, "shares_of_the_lowest_empty_state_percent": {"C 2p": 1, "O 2p": 1, "the rest": 98}}, "ground_state": {"method": "r²SCAN", "program": "our DFT code", "energy_above_hull_meV_per_atom": 79, "magnetic_order": "none"}, "notes_on_the_results": {"notes": ["The rest of the states lies in shells that aren't named, such as most elements' outer s, or in no orbital, as between the atoms. At the conduction-band bottom it is so large that the named shells are a poor description. Most metals' empty p shells aren't projected on, so their neighbours' counts and shares take in part of that weight.", "The remaining notes are on the crystal's structure and ground state.", "The crystal lies 79 meV per atom above another structure of this formula, one from our own calculations in space group R-3c."]}, "run_times": {"this_property": ["Our DFT code, r²SCAN single point with density of states (4 atoms, 8×8×8 k-mesh, 18×18×18 k-mesh for the density of states): 19 s on 4 vCPUs (AMD EPYC)."]}}